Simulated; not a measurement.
{"formula": "Ag2MnP2S6", "space_group": "C2/c", "property": "lattice thermal conductivity", "of": {"temperature_K": 300}, "method": {"name": "the phonons' Boltzmann equation with three-phonon, four-phonon and isotope scattering but none by spins, and wave-like tunnelling between branches, on forces from r²SCAN+rVV10", "program": "The DFT code, phono3py 4.13 and FourPhonon 1.3, with our own scripts for the force constants", "known_error": "In our test of r²SCAN+rVV10 near 300 K on 14 crystals of layers or chains, and none of molecules, it was typically a factor of 1.4 from the measured value, and mostly too high. None of those was a metal or a magnet, or held hydrogen."}, "notes": ["The crystal is taken as perfectly ordered, and any mixing of its elements on one kind of site, as in a solid solution, would usually lower the conductivity, and greatly if their masses differ widely.", "The conductivity is a mean over directions, for the perfect lattice as it is at 0 K, whether or not that survives to this temperature.", "The force constants were fitted to the forces in 36 randomly displaced supercells, with Born charges found by perturbation theory with PBEsol+U, on the crystal as relaxed in that, with a U of 3.9 eV on Mn.", "The forces are those of the antiferromagnetic state that was calculated, at 0 K. Heat that the spins carry is left out, and so is their scattering of phonons. That scattering would lower the lattice's part, above all where the spins are disordered. In our test at 300 K, MnF₂, MnO and MnTe, and NiO and Fe₂O₃ with a U, came out at 0.7 to 1.4 times their measured conductivities, but Cr₂O₃ at 3.4 times.", "The strongest bonds set the cubic forces' share, which says little of a loosely held atom.", "The carriers' medians are weighted by the heat that each mode carries, and that of the free path needn't be the product of the other two. These medians follow whichever modes still carry the heat, so more scattering can raise them.", "Branches are counted from the lowest at each wavevector.", "The phonons' mesh has 270 wavevectors, and a listed mode's share of the heat is that of all its equivalent wavevectors together. The modes nearest Γ also stand for the longer waves that the mesh misses, so their shares, and those of the lowest frequencies, depend on the mesh. The four-phonon rates are sampled at random, so the lifetime and share of a mode that is scattered mostly that way can be far off.", "Tunnelling between branches is in the conductivity, and is left out of the shares of the heat and of the medians.", "An element's sites are numbered in the order in which the structure lists them.", "The heat capacity and the diffusivity too are the vibrations' alone.", "Wavevectors q are in the reciprocal axes of the conventional cell.", "The remaining notes are on the crystal's structure and ground state.", "Without a U, the gap in r²SCAN+rVV10 of a compound with moments on an open d shell can be several times too narrow.", "r²SCAN+rVV10 can choose the wrong magnetic order, or give one to a crystal that really has none."], "caution": "Some of these results are doubtful; see the notes after them.", "values": {"conductivity_W_per_m_K": 1.1, "conductivity_by_axis_W_per_m_K": {"a": 1.5, "b": 1.5, "c": null}, "principal_conductivities_W_per_m_K": [null, 1.5, 1.5], "isotopically_pure_conductivity_W_per_m_K": 1.1, "conductivity_in_100_nm_grains_W_per_m_K": 0.9, "frequency_below_which_heat_is_carried_in_100_nm_grains_cm-1": {"50%": 44, "90%": 122}, "percent_of_heat_by_the_lowest_three_branches_in_100_nm_grains": 29, "lattice_thermal_diffusivity_mm2_per_s": 0.65, "isochoric_heat_capacity_MJ_per_m3_K": 1.75, "heat_carriers": {"median_free_path_nm": 23, "median_speed_km_per_s": 2.0, "median_lifetime_ps": 11, "percent_of_heat_capacity_that_carries_half_the_heat": 0.63}, "frequency_below_which_heat_is_carried_cm-1": {"50%": 38, "90%": 110}, "percent_of_heat_by_frequency_cm-1": {"0 to 40": 53, "40 to 60": 26, "60 to 80": 8, "80 to 100": 1, "100 to 120": 4, "120 to 140": 2, "140 to 160": 1, "160 to 180": 1, "over 180": 5}, "percent_of_heat_by_branch": {"1": 5, "2": 3, "3": 29, "4": 17, "5": 9, "6": 11, "7 to 66": 27}, "modes_that_carry_the_most_heat": [{"branch": 3, "at": "q = (1/9, 1/5, −1/3)", "equivalent_wavevectors": 4, "frequency_cm-1": 26, "speed_km_per_s": 2.4, "lifetime_ps": 53, "percent_of_heat": 7.0}, {"branch": 3, "at": "q = (1/9, 1/5, 0)", "equivalent_wavevectors": 4, "frequency_cm-1": 24, "speed_km_per_s": 2.6, "lifetime_ps": 41, "percent_of_heat": 5.4}, {"branch": 3, "at": "q = (1/9, 1/5, 1/3)", "equivalent_wavevectors": 4, "frequency_cm-1": 26, "speed_km_per_s": 2.3, "lifetime_ps": 42, "percent_of_heat": 4.2}, {"branch": 6, "at": "q = (1/9, 1/5, −1/3)", "equivalent_wavevectors": 4, "frequency_cm-1": 46, "speed_km_per_s": 3.7, "lifetime_ps": 11, "percent_of_heat": 3.4}, {"branch": 6, "at": "q = (1/9, 1/5, 1/3)", "equivalent_wavevectors": 4, "frequency_cm-1": 45, "speed_km_per_s": 3.5, "lifetime_ps": 11, "percent_of_heat": 2.0}, {"branch": 6, "at": "q = (1/9, 1/5, 0)", "equivalent_wavevectors": 4, "frequency_cm-1": 44, "speed_km_per_s": 4.4, "lifetime_ps": 5.5, "percent_of_heat": 2.0}, {"branch": 3, "at": "q = (0, 1/5, 1/3)", "equivalent_wavevectors": 4, "frequency_cm-1": 21, "speed_km_per_s": 1.6, "lifetime_ps": 32, "percent_of_heat": 2.0}, {"branch": 5, "at": "q = (1/9, 0, −1/3)", "equivalent_wavevectors": 2, "frequency_cm-1": 32, "speed_km_per_s": 3.8, "lifetime_ps": 8.1, "percent_of_heat": 1.7}], "heat_capacity_weighted_anharmonic_linewidth_percent_of_frequency": 7.2, "that_linewidth_without_four_phonon_scattering_percent": 2.8, "cubic_forces_at_classical_thermal_displacements_percent_of_harmonic": 17, "four_phonon_percent_of_heat_carrying_phonons_scattering": 29, "tunnelling_percent_of_conductivity": 14}, "structure": {"cell": {"a": 6.319, "b": 10.925, "c": 13.271, "beta": 98.62}, "sites": [["Ag", "8f", 0.0413, 0.082, 0.3657], ["Mn", "4e", 0, 0.4176, 0.25], ["P", "8f", 0.0301, 0.2507, 0.8355], ["S", "8f", 0.064, 0.4179, 0.62], ["S", "8f", 0.1505, 0.1127, 0.6179], ["S", "8f", 0.1506, 0.2777, 0.1231]], "relaxed_in": "r²SCAN+rVV10", "starting_structure": "a guess, made by putting other elements into another crystal's structure, and relaxing or resizing it with learned potentials"}, "ground_state": {"method": "r²SCAN+rVV10", "program": "dft", "energy_above_hull_meV_per_atom": 0, "magnetic_order": "antiferromagnetic"}, "notes_on_the_results": {"notes": ["The direction of the lowest principal value lies 2° from the normal to a and b.", "The lowest value by direction isn't settled, since much of it is tunnelling between modes, which this method overestimates across weakly bound layers or chains. So only the highest counts as a value.", "The conductivity would be 85% higher without four-phonon scattering, and 1% lower in the relaxation-time approximation. The rise without four-phonon scattering is more than those collisions' share suggests, partly since it rests on modes with little other scattering, which are sampled coarsely.", "Our own correction for the longest sound waves, which phono3py's mesh samples poorly, gives 10% of the conductivity.", "The grains' walls are taken to scatter every phonon. The conductivity in grains includes 0.16 W/(m K) of tunnelling, which was calculated again with the walls' scattering added to the modes' widths.", "Tunnelling isn't calculated again for the mean values without four-phonon scattering and with one isotope of each element, but is held at 0.16 W/(m K).", "By the fitted force constants, the lowest optical mode at Γ is 18 cm⁻¹, moving the atoms mostly along c, with 58% of its kinetic energy on Ag and 25% on S; and the lowest mode of the waves that double the cell, at q = (0, 0, 1/2), is 15 cm⁻¹, with 47% of its kinetic energy on Ag, 33% on S (11% on S2 and 11% on S3) and 11% on P. Under 40 cm⁻¹ the fit can be off by tens of cm⁻¹, and can hide a weak instability. A mode can be low because its atoms are heavy, so these shares needn't show which atom is held most loosely.", "At 300 K its phonons are strongly damped. Heat then also shifts their frequencies, which is left out, and can change the value by a third or more.", "A separate calculation of its harmonic spectrum, by frozen waves, found no imaginary mode at its own wavevectors."]}, "run_times": {"this_property": ["Drawing of randomly displaced supercells: 3 s on 4 vCPUs (AMD EPYC).", "r²SCAN+rVV10 single point, 40 runs (spin-polarised): from 29 s (132 atoms, 3 k-points) to 5.6 min (220 atoms, 2×2×2 k-mesh) on 16 vCPUs (AMD EPYC), summing to 56 min.", "PBEsol+U single point (44 atoms, 16 k-points, spin-polarised): 13 s on 16 vCPUs (AMD EPYC).", "PBEsol+U relaxation, 2 runs (44 atoms, spin-polarised): 40 s (54 k-points, 2 steps) and 70 s (16 k-points, 9 steps) on 16 vCPUs (AMD EPYC).", "PBEsol+U single point with band energies, 3 runs (44 atoms, 54 k-points, spin-polarised): from 37 s (bands at 10 k-points) to 67 s (bands at 63 k-points) on 16 vCPUs (AMD EPYC), summing to 2.4 min.", "PBEsol+U DFPT permittivity and Born charges with their ground state (44 atoms, 20 k-points, further k-points of its own for the field's response, spin-polarised): 7.1 min on 16 vCPUs (AMD EPYC).", "phono3py and FourPhonon, phonon Boltzmann transport with three-phonon scattering and randomly sampled four-phonon processes, after a fit of force constants to given forces (22 atoms, 270 three-phonon q-points): 6.6 min on 16 vCPUs (AMD EPYC).", "Together these used 20 vCPU-hours."]}}